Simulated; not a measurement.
{"formula": "Dy2ZrS5", "space_group": "Pnma", "property": "surface energy and band edges", "of": {"face": "(1 1 0)", "termination": "S, with 2 S at 0.14 Å beneath it as cut"}, "method": {"name": "r²SCAN on a slab, with HSE06 for the band edges that are marked so", "program": "our DFT code", "known_error": "In our tests on ten faces, ionisation energies were on average 0.4 eV off in HSE06 and 0.8 in r²SCAN, and up to 1.1 and 1.7 too low (MgO), and seven faces' affinities 0.3 and 0.4 eV off on average, and up to 0.9 and 1.2; the surface energy is untested."}, "notes": ["The cut breaks 11.9 Dy–S (2.81 to 2.98 Å) and 4.0 Zr–S (2.52 to 2.66 Å) bonds per nm², for the two new faces together.", "The band edges leave out the 4f levels of Dy, which may really lie in the gap and set the ionisation energy or the affinity.", "The slab is bare and stoichiometric. A learned potential (PET-OMat) chose its cut and starting positions, from which r²SCAN relaxed it, with its middle held. A reconstruction may have been missed.", "The remaining notes are on the crystal's structure and ground state.", "Dy is calculated as trivalent, with its 4f electrons held in the core, so their moment and levels are left out. Its PAW file is pslibrary's, regenerated with an added f projector that was set by agreement with VASP.", "The gap in r²SCAN is typically 20 to 30% too narrow, by our tests."], "values": {"surface_energy_J_per_m2": 0.81, "ionisation_energy_eV": 5.82, "electron_affinity_eV": 4.29, "ionisation_energy_hse06_eV": 6.15, "electron_affinity_hse06_eV": 4.14, "gap_at_face_eV": 1.53, "tensile_surface_stress_averaged_over_directions_N_per_m": 1.4, "outer_atoms_move_out_from_slab_middle_A": {"S": -0.05}}, "structure": {"cell": {"a": 11.579, "b": 7.734, "c": 7.252}, "sites": [["Dy", "8d", 0.1791, 0.0026, 0.0203], ["Zr", "4c", 0.494, 0.25, 0.0777], ["S", "4c", 0.2083, 0.25, 0.3081], ["S", "4c", 0.3182, 0.25, 0.8303], ["S", "4c", 0.4971, 0.25, 0.4496], ["S", "8d", 0.0952, 0.0368, 0.66]], "relaxed_in": "r²SCAN", "starting_structure": "a calculated one from the Materials Project", "slab": {"atoms": 96, "thickness_A": 19.3, "surface_cell": {"a": 7.25, "b": 13.92, "gamma": 90.0}}}, "ground_state": {"method": "r²SCAN", "program": "our DFT code", "energy_above_hull_meV_per_atom": 0, "magnetic_order_without_4f_moments": "none"}, "run_times": {"this_property": ["The learned potential PET-OMat, first guess at the structure, which DFT may not use (32 atoms): 12 s on 4 vCPUs (AMD EPYC).", "The learned potential PET-OMat, screening and relaxations of candidate slabs, 4 runs: from 1.9 min (at most 128 atoms, 1 face) to 11 min (at most 128 atoms, 13 faces) on 16 vCPUs (AMD EPYC), summing to 19 min.", "Our DFT code, r²SCAN relaxation in a fixed cell, 6 runs (cell with vacuum): from 18 s (32 atoms, 9 k-points, 5 steps) to 3.0 min (96 atoms, 6 k-points, 5 steps) on 16 vCPUs, summing to 7.2 min.", "Our DFT code, r²SCAN single point, 7 runs (cell with vacuum): from 11 s (64 atoms, 9 k-points) to 40 s (96 atoms, 6 k-points) on 16 vCPUs (AMD EPYC), summing to 2.6 min.", "Our DFT code, r²SCAN single point, 5 runs (32 atoms): from 25 s (4 k-points, cell with vacuum) to 61 s (24 k-points) on 4 vCPUs (Intel Xeon), summing to 4.1 min.", "Our DFT code, r²SCAN single point with band energies, 3 runs (cell with vacuum): from 28 s (64 atoms, 9 k-points, bands at 16 k-points) to 2.0 min (96 atoms, 6 k-points, bands at 14 k-points) on 16 vCPUs (AMD EPYC), summing to 3.6 min.", "Our DFT code, r²SCAN single point with band energies, 2 runs (32 atoms, 18 k-points, bands at 1 k-point): 45 to 46 s each on 4 vCPUs (Intel Xeon).", "Our DFT code, HSE06 single point with band energies (32 atoms, 18 k-points, bands at 2 k-points): 5.4 min on 32 vCPUs (Intel Xeon).", "Our DFT code, HSE06 single point, 3 runs (cell with vacuum): from 3.4 min (32 atoms, 4 k-points) to 28 min (64 atoms, 4 k-points) on 16 vCPUs (AMD EPYC), summing to 47 min.", "Together these used 24 vCPU-hours.", "These runs were for 3 cuts of its faces together."]}}